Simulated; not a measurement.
{"fragment": "Si2H6", "formula": "Si2H6", "covered_by": "Cl*, 14 in the cell, or 8.9 a nm²", "face": "IrSi(011)", "about": "Part of a network of reactions for the thermal atomic layer deposition of IrSi on itself. The slab was cut from the crystal at rev-vdW-DF2's lattice (a = 5.556, b = 3.295, c = 6.265 Å), and is 7.4 Å thick, with its lowest 50% of atoms held and Si outermost. In rev-vdW-DF2 it had the lowest surface energy, by only 1 to 3%, of 38 endings of 9 low-index faces that aren't polar, each in its smallest cell, at chemical potentials midway between those of the film's equilibria with its two neighbouring solids. In rev-vdW-DF2's tests of this slab with Cl, CO and an adatom, a finer k-mesh than the energies' moved an energy of adsorption by up to 0.03 eV (1.6%), and more held layers by 0.07 eV (4.1%), where the percentages are of those energies' mean size.", "method": "Plane-wave PAW DFT in our DFT code. rev-vdW-DF2 made the structures and vibrations, from starts that learned potentials proposed, and r²SCAN+rVV10, optB88-vdW and RPBE are single points on those structures. optB88-vdW is close kin to rev-vdW-DF2, so their agreement shows little. RPBE has no dispersion, so it binds large fragments too weakly, to the slab and to each other. A star marks what is adsorbed. Energies are electronic, with no zero-point energy unless they say so. PET-MAD ran with D3 dispersion. The slab is Ir48Si48, with its lowest 48 atoms held, in a cell of 1.57 nm² by 27.5 Å, with a dipole correction. Its k-mesh is 2×2 shifted for structures and 2×2 shifted for energies, which are extrapolated from a Gaussian smearing of 0.2 eV. Each energy had a search for lower electronic states. rev-vdW-DF2's also tested for a magnet, and the other methods have spin only where it found one. In a bond or a structure the slab's atoms are marked (s) and the layer's (l), and z is from the slab's highest atom under the layer alone. Atoms count as bonded within 1.22 times the sum of their covalent radii plus 0.1 Å, and hollows of different stacking aren't told apart. Wavenumbers are with the slab held still, so by the reduced mass the stretch of a bond to one of its atoms is too low, by up to about half where that atom is much the lighter. The layer is held still too, so the stretch of a heavy atom's bond to one of its light atoms can be several times too low. The layer's copies are spectators, and whatever the equation names is added to them. Every structure has that same count, which stay whole on the slab but are arranged anew, and its energy is taken against the layer alone, as its own search arranged it, which needn't be the lowest way. What is added can squeeze the spectators into the rest of a small cell, which can cost more than on a wide face at this coverage. Only a metal atom that is added, bare or in a complex, may bond to spectators, and not if one of its ligands is their like. Any other bond to one counts as another species, and so as another step. Whether such a layer would form, or last at a process's temperature, isn't tested here.", "the_layer_alone_in_rev-vdW-DF2": {"copies_by_their_bonds": {"Cl to 1 Si": 8, "Cl to 2 Ir": 6}}, "known_errors": ["Against 9 binding energies of H, O and small molecules on Ru, Rh and Ir, derived from measurements, the mean absolute error was 0.33 eV (29% of the mean size) in rev-vdW-DF2, 0.49 (43%) in r²SCAN+rVV10, 0.33 (29%) in optB88-vdW and 0.29 (25%) in RPBE. In rev-vdW-DF2, all of them were too strong. RPBE's error is mostly that of NH₃ and two alkanes, which it binds too weakly or not at all. In rev-vdW-DF2, 7 differences between them of over 0.2 eV (0.61 on average) were 25% off, and 100% had the right sign. So rev-vdW-DF2 missed our pass mark (0.2 eV and 25%, with differences under 50% off and 85% right in sign). Trends between faces are barely tested. No measured case had a halogen, a precursor or a large ligand, or was on Mo or a compound.", "That check is of clean faces. Among spectators only two values were checked, water's binding among O on Ru and CO's barrier to burning among O on Rh (with 0.44 of a layer, against the measured 0.5), and the mean absolute error was 0.18 eV (20% of the mean size) in rev-vdW-DF2, 0.33 (37%) in r²SCAN+rVV10, 0.18 (21%) in optB88-vdW and 0.27 (30%) in RPBE. These are too few for a pass.", "A lower arrangement may exist. A fragment that is no step's reactant has seldom had such a start.", "Of 161 random states and tops on covered faces, a search twice as long from another seed found one lower by over 0.1 eV for 29 (18%), by 1.12 eV at most, and only a higher one for 25. It found one for 1 of the 2 that had none.", "In 14 random cases with no spin in the narrower cells, VASP's r²SCAN+rVV10 gave the saddles' heights over their two ends within 0.008 eV of this program's on average (1.0% of their mean size), and 0.04 eV at worst."], "search": "The learned potential PET-MAD relaxed 56 starts, and then 32 changes to the lowest. The starts brought the free molecule down onto the layer or into a hole in it, or took its poses from the clean face, so a lower form may lie behind a barrier. Another learned potential relaxed the lowest again. DFT relaxed 5 of the proposed structures.", "reaction": "Si2H6(g) → Si2H6*", "its_energy_eV": {"covered": {"rev-vdW-DF2": -0.31, "r²SCAN+rVV10": -0.3, "optB88-vdW": -0.43, "RPBE": 0.17, "range": "0.60 eV, 198% of their mean size (0.13 eV without RPBE)", "signs": "differ, but only by RPBE's"}, "clean": {"rev-vdW-DF2": -0.45, "r²SCAN+rVV10": -0.53, "optB88-vdW": -0.47, "RPBE": 0.3}}, "rise_from_the_clean_face_eV": {"rev-vdW-DF2": 0.14, "r²SCAN+rVV10": 0.23, "optB88-vdW": 0.03, "RPBE": -0.13, "range": "0.36 eV, 272% of their mean size (0.20 eV without RPBE)", "signs": "differ, but only by RPBE's"}, "in_rev-vdW-DF2": {"bonded": "it lies clear of the slab", "bonded_on_the_clean_face": "H to 1 Ir", "bonds_to_the_slab_Å": "none, and the nearest contact is 4.41 Å", "own_bonds_Å": {"Si1–H2": 1.49, "Si1–H3": 1.49, "Si1–H4": 1.49, "Si1–Si5": 2.35, "Si5–H6": 1.49, "Si5–H7": 1.49, "Si5–H8": 1.49}, "bader_charge_e": 0.02, "bader_charges_e": {"Si1": 1.94, "H2": -0.64, "H3": -0.65, "H4": -0.64, "Si5": 1.94, "H6": -0.64, "H7": -0.65, "H8": -0.64}, "work_function_eV": {"the_layer_alone": 5.97, "with_it": 5.98}, "wavenumbers_cm-1": "33 42 48 54 69 94 160 362 363 417 607 610 811 886 907 909 922 924 2140 2149 2152 2152 2161 2163", "to_the_nearest_spectators_Å": ["H2–Cl(l) 3.09", "H6–Cl(l) 3.14", "Si5–Cl(l) 3.92"], "structure_Å": "Si1 0.00 0.00 4.77; H2 0.25 0.95 3.64; H3 0.24 0.71 6.06; H4 0.97 -1.13 4.66; Si5 -2.20 -0.81 4.72; H6 -2.48 -1.57 3.47; H7 -2.42 -1.72 5.88; H8 -3.17 0.33 4.81; Cl(l) 0.67 2.45 0.97; Cl(l) -3.10 -3.45 1.04; Cl(l) -0.95 -0.66 1.01"}, "notes": ["Si2H6* is bound differently on the clean face (H to 1 Ir), so the two faces' values are of unlike states."], "doubts": ["Some of these results are doubtful; see the notes after them."], "notes_on_the_results": {"doubts": ["In rev-vdW-DF2 3 of 5 starts of Si2H6* on the clean face didn't stay as they were. The lowest of those became SiH2SiH2* + 2 H*, 1.15 eV below the given state, which may be short-lived.", "On PET-MAD 13 of 40 starts of Si2H6* on the clean face broke up, so it may split as it lands. Its state is only the lowest that stayed whole."]}, "run_times": ["a search for a fragment's layers with the learned potential PET-MAD (120 atoms): 4,595 s on 16 vCPUs (AMD EPYC).", "anneals by molecular dynamics, and relaxations with a learned potential, and not DFT (110 atoms): 106 s on one shared H100.", "relaxations with a learned potential, and not DFT, 2 runs (110 to 118 atoms): 1 to 2 s each on one shared H100.", "rev-vdW-DF2 relaxation of a slab in our DFT code, 9 runs (110 to 118 atoms): 137 to 882 s each on 16 vCPUs (AMD EPYC, Intel Xeon).", "rev-vdW-DF2 single point on a slab in our DFT code, with a search for lower electronic states, 4 runs (110 to 118 atoms): 35 to 1,027 s each on 16 vCPUs (AMD EPYC, Intel Xeon).", "a search for a fragment's poses with the learned potential PET-MAD (104 atoms): 330 s on 16 vCPUs (Intel Xeon).", "a search for a fragment's poses among spectators with the learned potential PET-MAD (118 atoms): 451 s on 16 vCPUs (AMD EPYC).", "r²SCAN+rVV10 single point on a slab in our DFT code, with a search for lower electronic states, 2 runs (110 to 118 atoms): 366 to 416 s each on 16 vCPUs (Intel Xeon).", "optB88-vdW single point on a slab in our DFT code, with a search for lower electronic states, 2 runs (110 to 118 atoms): 38 to 132 s each on 16 vCPUs (AMD EPYC, Intel Xeon).", "RPBE single point on a slab in our DFT code, with a search for lower electronic states, 2 runs (110 to 118 atoms): 28 to 47 s each on 16 vCPUs (AMD EPYC, Intel Xeon).", "rev-vdW-DF2 force constants of an adsorbate by finite differences in our DFT code, 2 runs (118 atoms): 1,305 to 1,429 s each on 16 vCPUs (Intel Xeon)."]}